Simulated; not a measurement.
{"formula": "YH2", "space_group": "Fm-3m", "property": "plasma frequency and Fermi velocity", "method": {"name": "r²SCAN", "program": "The DFT code and BoltzTraP2 26.3.1", "known_error": "In our tests on 28 metals, its plasma frequencies missed the measured ones by 13% in the median and were mostly too high, most of all in the magnets Fe and FeSn, at 1.7 and 2.6 times the measured."}, "notes": ["BoltzTraP2 interpolated the bands from 195 irreducible k-points. The sums over the Fermi surface are at 300 K, without spin–orbit coupling. The plasma frequency is Drude's, unscreened. All electrons are taken to have one mean free path λ, which isn't calculated. Correlations that make electrons heavier are left out."], "structure": {"cell": {"a": 5.201}, "sites": [["Y", "4a", 0, 0, 0], ["H", "8c", 0.25, 0.25, 0.25]], "relaxed_in": "r²SCAN", "starting_structure": "a measured one from the Crystallography Open Database"}, "values": {"plasma_frequency_eV": 4.74, "rms_fermi_velocity_1e5_m_per_s": 6.85, "resistivity_times_mean_free_path_1e-16_ohm_m2": 15.1}, "measured": ["Measured on YH2 (Fm-3m): plasma energy 4.45 eV (film, ellipsometry)."], "ground_state": {"method": "r²SCAN", "program": "dft", "energy_above_hull_meV_per_atom": 0, "magnetic_order": "none"}, "run_times": {"this_property": ["r²SCAN single point with band energies, 3 runs (3 atoms, 11×11×11 k-mesh): from 2 s (bands at 73 k-points) to 5 s (bands at 320 k-points) on 4 vCPUs (AMD EPYC), summing to 10 s.", "BoltzTraP2, band interpolation and Boltzmann transport, 2 runs (3 atoms, 1 band): 6 s (195 irreducible k-points) and 7 s (73 irreducible k-points) on 4 vCPUs (Intel Xeon).", "Together these used 92 vCPU-seconds."]}}